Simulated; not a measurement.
{"formula": "Cs2Ni2PaS4", "space_group": "C2/m", "property": "band gap", "method": {"name": "HSE06, without phonons or spin–orbit coupling, but for the values that name the coupling", "program": "dft", "known_error": "In our tests on 44 magnetic insulators of 3d metals, HSE06 missed the measured gap, mostly an edge of absorption, by 0.7 eV on average, and was usually too wide."}, "notes": ["Whether the gap is direct is judged in the zone of the magnetic cell, which is twice as large as the crystal's primitive cell and folds its bands.", "HSE06 can open a false gap in a magnetic chalcogenide, pnictide or intermetallic compound of V, Cr, Fe, Co or Ni that is really a metal, or make a real gap far too wide: in one of our tests three times the measured one.", "That is with the moments along c, and is only an estimate, since a magnet's band edges may be other states in the two methods.", "The remaining notes are on the crystal's structure and ground state.", "Few compounds of Pa have been made, so a missing competing phase is likelier than usual.", "r²SCAN's large moments can open a gap in a chalcogenide or pnictide of Fe, Co or Ni that is really a metal, as FeSe is, though a real gap may also be over twice as wide.", "r²SCAN can choose the wrong magnetic order, or give one to a crystal that really has none."], "caution": "The crystal's structure or ground state is in some doubt; see the notes after the results.", "structure": {"cell": {"a": 14.068, "b": 3.905, "c": 8.236, "beta": 107.95}, "sites": [["Cs", "4i", 0.1426, 0, 0.5638], ["Ni", "4i", 0.3203, 0, 0.0135], ["Pa", "2a", 0, 0, 0], ["S", "4i", 0.1964, 0, 0.1413], ["S", "4i", 0.4758, 0, 0.2144]], "relaxed_in": "r²SCAN", "starting_structure": "a calculated one from the Alexandria database"}, "values": {"band_gap_eV": 0.88, "gap_type": "indirect, but nearly direct", "least_direct_gap_eV": 0.9, "band_gap_with_spin_orbit_eV": 0.88, "sizes_of_the_largest_moments_within_atomic_spheres_μB": {"Ni": 0.62}}, "ground_state": {"method": "r²SCAN", "program": "dft", "energy_above_hull_meV_per_atom": 22, "band_gap_eV": 0.2, "band_gap_with_spin_orbit_eV": 0.21, "magnetic_order": "antiferromagnetic"}, "notes_on_the_results": {"notes": ["Spin–orbit coupling doesn't change the gap in r²SCAN on this structure, and so is taken not to change HSE06's.", "The coupling changes the ground state's gap by at most a third, and on average narrows its direct gaps by under a third of the least one, so the bands are taken not to be inverted by it.", "The remaining notes are on the crystal's structure and ground state.", "In its magnetic order, a distortion shifts atoms by up to 0.02 Å, which is averaged out in the structure that is given."]}, "run_times": {"this_property": ["HSE06 single point with band energies, 4 runs (18 atoms, 18 k-points, spin-polarised): from 17 min (bands at 15 k-points) to 20 min (bands at 8 k-points) on 16 vCPUs, summing to 72 min.", "PBEsol+U single point, 2 runs (18 atoms, 8 k-points, spin-polarised): 11 s to 3.0 min each on 4 vCPUs (AMD EPYC).", "PBEsol+U search for the lowest filling of the orbitals (18 atoms, 8 k-points, spin-polarised, light settings): 4.5 min on 4 vCPUs (AMD EPYC).", "HSE06 single point with band energies, with its SCF unconverged, 2 runs (18 atoms, 18 k-points, bands at 8 k-points, spin-polarised): 3.1 to 3.6 min each on 16 vCPUs (AMD EPYC).", "Together these used 22 vCPU-hours."]}}